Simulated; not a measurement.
{"film": "amorphous Ga–Zn oxide (Ga:Zn = 2:1)", "defect": "one added H", "method": "Plane-wave PAW DFT in VASP 6.6.1, with the potentials In_d, Ga_d_GW, Zn, O and H, at 450 eV, in a periodic amorphous cell of about 72 metal atoms, made self-consistent at the one k-point (¼, ¼, ¼). Each run begins with a rough one in PBEsol, which in a charged cell gives a BRMIX warning, as it starts from neutral atoms. Every run is a single point at a structure that r²SCAN relaxed in our DFT code, in a cell that a learned potential had quenched. A defect's structure is a minimum from a search about one site. It needn't be the lowest there, nor its charge the stable one. The cell has one defect for about 100 O, and a uniform background cancels any charge. Its O are matched to the perfect film's by the least movement, which also names any vacant site, and a distance from the defect is from the nearest of that site and its H. The O K edge is the absorption of X-rays by one O's 1s electron, in the dipole approximation, as the mean of three polarisations. The cell is made self-consistent, without spin, with a whole 1s electron or half of one taken from that O and from the cell, in the meta-GGA r²SCAN or LAK. With that density held, the empty levels are found at four special k-points. A line's energy is its level, plus the cost in total energy of the whole hole in the same functional, plus one constant for each method, which puts crystalline ZnO's highest peak at 537.6 eV, the median of seven published spectra, which span 1.1 eV. Lines are Gaussians, 1 eV wide at half height, and there are no vibrations or excitations of a second electron. Everything is for 528 to 548 eV. The edge is where the cross-section first reaches 0.25 Mb, the mean energy is weighted by it, and a peak is a maximum that stands out by 3% of the highest. An initial-state shift is the depth of r²SCAN's 1s level with no hole, less the mean in the perfect cell. For that, the levels of the half of the atoms that lie furthest from the defect are aligned with the perfect cell's. The O is the hydroxyl's, or at a vacancy the one within 4 Å whose level the vacancy changes most, up or down. It's compared with the O at the same site of the perfect film. A film's spectrum would be the mean over all its O. The initial-state shifts aren't corrected for the charged defect's periodic images or background. In, Ga and Zn count as bonded to O within 2.65, 2.35 and 2.5 Å, and to H within 2.45, 2.2 and 2.25, and H to O within 1.3.", "film's_making": "The film is modelled by 8 cubic, periodic and stoichiometric cells of 168 atoms, with no surface and no hydrogen of their own. A learned potential cooled each from a melt, at 10 K/ps from 1,900 to 700 K, at no pressure. r²SCAN relaxed the cells to zero pressure, though a cube keeps a shear stress of about 1 GPa, and aged them: it put a vacancy (neutral, and +2) or a proton at each O, or a hydride beside each metal atom, relaxed, undid that and relaxed again, and kept any form that was over 0.04 eV lower with no O–O or metal–metal bond. A wider search can still find lower ones. A sputtered or ALD film isn't made so, and its structure may differ.", "known_errors": "At three sites in r²SCAN with a whole hole, a 3×3×3 mesh in place of the four k-points changed the cross-section by 1% on average, and moved the edge and peaks by at most 0.1 eV, though a faint peak can come or go. No larger cell was tried, and no second code has repeated a spectrum.", "lab_check": "Six measured peaks of crystalline β-Ga₂O₃, In₂O₃ and Mg(OH)₂ were compared with our nearest ones. On the scale that we had fixed beforehand, from the highest peaks of ZnO and MgO, r²SCAN's with a whole hole were 1.0 eV off on average, or 30% of the peaks' spacing, which misses our bar of 15%. That matched different peaks of MgO, so after seeing the spectra we set the scale here on ZnO alone. On it the miss is 0.5 eV (15%) with a whole hole in either functional, which is no fresh test. Half a hole does as well on the oxides, but gives no separate first peak in the hydroxide. The heights weren't checked, and we found no measured spectrum of a film like these or of a defect.", "series": "O K edges: added H atoms in amorphous Ga–Zn oxide (Ga:Zn = 2:1)", "cell": {"name": "cell 5, site 164", "atoms_with_no_defect": "Ga48 Zn24 O96", "side_Å": 12.79, "film's_density_g/cm³": 5.08}, "charge": "+1", "hydrogen_is": "a hydroxyl", "atoms_within_4_Å_of_the_defect_or_described_below,_by_their_numbers_in_this_cell,_xyz_in_Å": "H 168: 0.00 0.00 0.00; O 125: -0.40 0.00 0.88; O 130: 1.09 -0.85 -1.55; Ga 44: -1.54 -1.54 1.19; O 76: 0.62 2.16 -1.23; Ga 35: -0.60 1.53 1.96; O 85: 2.54 0.71 0.66; O 93: -0.72 -2.64 -0.12; Ga 15: 2.60 -0.77 -0.44; Zn 67: 1.21 0.77 -2.55; Ga 43: 1.76 2.33 0.21; O 162: -2.26 1.31 -1.38; Ga 46: 0.38 -2.58 -1.62; O 164: 2.15 -2.02 0.85; O 77: 0.73 2.75 1.67; O 102: -2.17 2.19 1.32; Ga 36: -1.09 2.82 -1.45; O 155: -3.17 -0.61 0.94; Ga 14: -3.24 1.10 0.24; O 136: -0.57 -2.05 2.76; Zn 70: 0.66 -3.26 1.44; Zn 52: 2.82 0.08 2.46; O 138: -0.57 0.80 3.63; Ga 23: -2.42 0.50 -3.06; O 123: 3.21 0.92 -2.13", "about_this_form": ["The film doesn't go back once this defect is undone, so its changes include a lasting rearrangement."], "O": "atom 125", "is": "a hydroxyl's O", "neighbours_(and_how_many_O_each_metal_has)": "Ga at 1.88 Å (4 O), Ga at 1.93 Å (5 O); H at 0.973 Å", "from_the_defect_Å": 0.97, "in_the_perfect_film": "Ga at 1.86 Å (4 O), Ga at 1.87 Å (4 O), Ga at 1.89 Å (5 O)", "moved_from_there_Å": 0.1, "initial-state_shift_in_r²SCAN_eV": 0.88, "of_which_the_change_from_the_perfect_film_eV": 0.78, "absorption_in_the_perfect_film": {"cross-section_in_Mb_at_every_0.5_eV_from_528_eV": {"r²SCAN, whole hole": "0.00 0.00 0.00 0.00 0.00 0.00 0.00 0.00 0.02 0.05 0.14 0.31 0.66 1.02 1.06 0.93 0.92 0.97 1.02 1.07 1.04 0.98 0.90 0.79 0.77 0.77 0.71 0.61 0.52 0.43 0.41 0.42 0.38 0.34 0.34 0.33 0.31 0.29 0.28 0.28 0.30", "r²SCAN, half a hole": "0.00 0.00 0.00 0.00 0.00 0.00 0.00 0.01 0.04 0.07 0.14 0.27 0.49 0.69 0.79 0.83 0.83 0.86 0.99 1.15 1.20 1.25 1.16 1.03 1.06 1.06 0.98 0.88 0.72 0.61 0.60 0.57 0.50 0.47 0.45 0.42 0.38 0.35 0.35 0.37 0.35", "LAK, whole hole": "0.00 0.00 0.00 0.00 0.00 0.00 0.00 0.00 0.02 0.06 0.14 0.32 0.65 0.96 0.98 0.90 0.92 0.98 1.04 1.05 1.00 0.95 0.83 0.73 0.74 0.74 0.67 0.59 0.50 0.42 0.41 0.41 0.38 0.34 0.34 0.32 0.29 0.28 0.27 0.27 0.30"}, "peaks_in_eV_(and_Mb)": {"r²SCAN, whole hole": "534.8 (1.09), 537.6 (1.07)", "r²SCAN, half a hole": "538.5 (1.25), 540.2 (1.07)", "LAK, whole hole": "534.7 (1.01), 537.3 (1.05)"}, "edge_eV": {"r²SCAN, whole hole": 533.36, "r²SCAN, half a hole": 533.43, "LAK, whole hole": 533.34}, "mean_energy_eV": {"r²SCAN, whole hole": 539.08, "r²SCAN, half a hole": 539.69, "LAK, whole hole": 539.07}}, "absorption_with_the_defect": {"cross-section_in_Mb_at_every_0.5_eV_from_528_eV": {"r²SCAN, whole hole": "0.00 0.00 0.00 0.00 0.00 0.00 0.00 0.00 0.00 0.00 0.01 0.02 0.07 0.18 0.41 0.85 1.23 1.25 1.26 1.41 1.38 1.21 1.11 0.99 0.85 0.76 0.70 0.68 0.65 0.57 0.48 0.41 0.38 0.38 0.41 0.45 0.43 0.38 0.34 0.33 0.34", "r²SCAN, half a hole": "0.00 0.00 0.00 0.00 0.00 0.00 0.00 0.00 0.00 0.00 0.01 0.04 0.08 0.15 0.29 0.51 0.62 0.63 0.69 0.84 1.08 1.31 1.49 1.48 1.37 1.22 1.08 1.00 0.93 0.82 0.69 0.59 0.53 0.53 0.58 0.60 0.53 0.47 0.43 0.42 0.41", "LAK, whole hole": "0.00 0.00 0.00 0.00 0.00 0.00 0.00 0.00 0.00 0.00 0.01 0.03 0.08 0.18 0.39 0.83 1.27 1.30 1.25 1.34 1.29 1.13 1.08 0.98 0.83 0.74 0.70 0.66 0.63 0.57 0.49 0.42 0.38 0.37 0.39 0.43 0.44 0.39 0.34 0.32 0.33"}, "peaks_in_eV_(and_Mb)": {"r²SCAN, whole hole": "537.7 (1.43), 545.6 (0.45)", "r²SCAN, half a hole": "539.2 (1.51), 545.3 (0.60)", "LAK, whole hole": "536.2 (1.33), 537.6 (1.36), 545.8 (0.44)"}, "edge_eV": {"r²SCAN, whole hole": 534.69, "r²SCAN, half a hole": 534.89, "LAK, whole hole": 534.72}, "mean_energy_eV": {"r²SCAN, whole hole": 539.82, "r²SCAN, half a hole": 540.73, "LAK, whole hole": 539.83}}, "change_from_the_perfect_film_eV": {"edge": {"r²SCAN, whole hole": 1.33, "r²SCAN, half a hole": 1.46, "LAK, whole hole": 1.38}, "mean energy": {"r²SCAN, whole hole": 0.75, "r²SCAN, half a hole": 1.04, "LAK, whole hole": 0.75}}, "run_times": ["r²SCAN ground state, with core levels and field gradients, in VASP, 2 runs (168 to 169 atoms): 623 to 681 s each on 16 vCPUs (AMD EPYC).", "r²SCAN single point with a core hole, and its absorption at that density, in VASP, 2 runs (168 to 169 atoms): 1,382 to 2,695 s each on 16 vCPUs (AMD EPYC).", "r²SCAN single point with half a core hole, and its absorption at that density, in VASP, 2 runs (168 to 169 atoms): 1,177 to 2,053 s each on 16 vCPUs (AMD EPYC).", "LAK single point with a core hole, and its absorption at that density, in VASP, 2 runs (168 to 169 atoms): 1,171 to 1,284 s each on 16 vCPUs (AMD EPYC).", "LAK ground state, with core levels and field gradients, in VASP, 2 runs (168 to 169 atoms): 894 to 919 s each on 16 vCPUs (AMD EPYC, Intel Xeon)."]}